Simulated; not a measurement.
{"formula": "C13H8ClCuN5O", "space_group": "P2_1/m", "property": "electric field gradients and quadrupole couplings", "method": {"name": "r²SCAN+rVV10", "program": "dft", "known_error": "In our tests on 74 crystals, none a known magnet or with a U, 83 quadrupole couplings lay typically 10% from the measured ones, but small ones can be far off, and in four salts with nearly degenerate d orbitals Fe's Mössbauer splittings were mostly 1.6 to 3 times too large."}, "notes": ["The gradients are for atoms at rest. Vzz is the tensor's principal value of largest size. A coupling is the size of eQVzz/h, for the isotope's tabulated quadrupole moment Q (Stone, IAEA, INDC(NDS)-0833, 2021). A site's number counts its element's sites in the structure's order.", "The gradients are those of the magnetic state, whose order, uneven filling of the orbitals or slight distortion can give a site a gradient or an asymmetry that the structure's symmetry forbids. Where it makes a site's atoms differ, the largest is given. An NQR line leaves out the hyperfine field of that order, which would split it.", "Our tests had no ²H, and no ¹⁴N in a molecule. Where water or a CH₃, NH₃ or NH₄ group turns, a measured coupling is an average, and can be far smaller.", "The remaining notes are on the crystal's structure and ground state.", "r²SCAN binds monovalent Cu in halides too weakly against divalent Cu and the metal, by 0.3 to 0.5 eV for each Cu atom in our tests against measurement. So it makes the real CuCl, CuBr and CuI unstable, and halides with less Cu too stable.", "Without a U, the gap in r²SCAN+rVV10 of a compound with moments on an open d shell can be several times too narrow.", "r²SCAN+rVV10 can choose the wrong magnetic order, or give one to a crystal that really has none."], "caution": "Some of these results are doubtful; see the notes after them.", "values": {"sites": {"Cu": {"Vzz_1e21_V_per_m2": -7.7, "asymmetry": 0.58, "Vzz_axis": "at 85° to its shortest bond (to N)", "isotope": "63Cu", "quadrupole_coupling_size_MHz": 40.9, "highest_NQR_line_MHz": 21.6}, "C1": {"Vzz_1e21_V_per_m2": 2.82, "asymmetry": 0.64}, "C2": {"Vzz_1e21_V_per_m2": 4.52, "asymmetry": 0.17}, "C3": {"Vzz_1e21_V_per_m2": -2.36, "asymmetry": 0.78}, "C4": {"Vzz_1e21_V_per_m2": 3.28, "asymmetry": 0.14}, "C5": {"Vzz_1e21_V_per_m2": 3.57, "asymmetry": 0.2}, "C6": {"Vzz_1e21_V_per_m2": 2.96, "asymmetry": 0.89}, "C7": {"Vzz_1e21_V_per_m2": 2.99, "asymmetry": 0.66}, "O": {"Vzz_1e21_V_per_m2": -15.7, "asymmetry": 0.15, "isotope": "17O", "quadrupole_coupling_size_MHz": 9.69, "highest_NQR_line_MHz": 2.9}, "N1": {"Vzz_1e21_V_per_m2": 3.57, "asymmetry": 0.63, "isotope": "14N", "quadrupole_coupling_size_MHz": 1.76, "highest_NQR_line_MHz": 1.6}, "N2": {"Vzz_1e21_V_per_m2": -5.54, "asymmetry": 0.06, "isotope": "14N", "quadrupole_coupling_size_MHz": 2.74, "highest_NQR_line_MHz": 2.1}, "N3": {"Vzz_1e21_V_per_m2": -7.94, "asymmetry": 0.07, "isotope": "14N", "quadrupole_coupling_size_MHz": 3.92, "highest_NQR_line_MHz": 3.01}, "H1": {"Vzz_1e21_V_per_m2": 2.83, "asymmetry": 0.04, "isotope": "2H", "quadrupole_coupling_size_MHz": 0.195, "highest_NQR_line_MHz": 0.148}, "H2": {"Vzz_1e21_V_per_m2": 2.77, "asymmetry": 0.06, "isotope": "2H", "quadrupole_coupling_size_MHz": 0.192, "highest_NQR_line_MHz": 0.147}, "H3": {"Vzz_1e21_V_per_m2": 2.77, "asymmetry": 0.03, "isotope": "2H", "quadrupole_coupling_size_MHz": 0.192, "highest_NQR_line_MHz": 0.145}, "H4": {"Vzz_1e21_V_per_m2": 2.78, "asymmetry": 0.07, "isotope": "2H", "quadrupole_coupling_size_MHz": 0.192, "highest_NQR_line_MHz": 0.147}, "Cl": {"Vzz_1e21_V_per_m2": 9.9, "asymmetry": 0.58, "isotope": "35Cl", "quadrupole_coupling_size_MHz": 19.6, "highest_NQR_line_MHz": 10.3}}}, "structure": {"cell": {"a": 3.66, "b": 13.648, "c": 11.7, "beta": 94.7}, "sites": [["Cu", "2e", 0.0939, 0.25, 0.1739], ["C", "2e", 0.5941, 0.25, 0.5203], ["C", "4f", 0.0257, 0.0908, 0.735], ["C", "4f", 0.0766, 0.5797, 0.6953], ["C", "4f", 0.1186, 0.5665, 0.1627], ["C", "4f", 0.1258, 0.0165, 0.6625], ["C", "4f", 0.1625, 0.0317, 0.136], ["C", "4f", 0.1778, 0.6657, 0.6283], ["O", "2e", 0.4533, 0.25, 0.612], ["N", "2e", 0.9005, 0.25, 0.3197], ["N", "4f", 0.0677, 0.1032, 0.2051], ["N", "4f", 0.3282, 0.6605, 0.5314], ["H", "4f", 0.0667, 0.1661, 0.7107], ["H", "4f", 0.2, 0.6226, 0.1043], ["H", "4f", 0.2466, 0.033, 0.5831], ["H", "4f", 0.2786, 0.0555, 0.0583], ["Cl", "2e", 0.4736, 0.25, 0.034]], "relaxed_in": "r²SCAN+rVV10", "starting_structure": "a measured one from the Crystallography Open Database"}, "ground_state": {"method": "r²SCAN+rVV10", "program": "dft", "energy_above_hull_meV_per_atom": 219, "magnetic_order": "antiferromagnetic", "kind_of_order_is_decided_in_this_method": false}, "notes_on_the_results": {"notes": ["By Löwdin's projections, Cu's d orbitals hold 9.36 electrons, and dxy + dx²−y² − (dxz + dyz)/2 − dz² is −0.52, with z along the axis of Vzz. These counts move charge from anions to cations, so they compare only between sites with like neighbours, and to about 0.03 electron. A positive imbalance makes Vzz more positive, but uneven p orbitals, which aren't counted, often outweigh it.", "Where the asymmetry is near 1, Vzz's sign and axis say little.", "The remaining notes are on the crystal's structure and ground state.", "The magnetic order is undecided, since the lowest states are too close to rank with confidence.", "The gap depends on the order: in r²SCAN+rVV10 and on the same k-points, another state, with a net moment of 1.0 μB per formula unit, has a gap that is 0.11 eV narrower."]}, "run_times": {"this_property": ["r²SCAN+rVV10 single point with electric field gradients (58 atoms, 72 k-points, spin-polarised): 4.1 min on 16 vCPUs (AMD EPYC).", "r²SCAN+rVV10 single point (58 atoms, 72 k-points, spin-polarised): 3.0 min on 16 vCPUs (AMD EPYC).", "Together these used 1.9 vCPU-hours."]}}